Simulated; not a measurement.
{"formula": "C17H10BrNO4", "space_group": "P2_1", "property": "electric field gradients and quadrupole couplings", "method": {"name": "r²SCAN+rVV10", "program": "dft", "known_error": "In our tests on 74 crystals, 83 quadrupole couplings of various elements lay typically 10% from the measured ones, and within 25% four times in five, though small ones can be far off."}, "notes": ["The gradients are for atoms at rest. Vzz is the tensor's principal value of largest size. A coupling is the size of eQVzz/h, for the isotope's tabulated quadrupole moment Q (Stone, IAEA, INDC(NDS)-0833, 2021). A site's number counts its element's sites in the structure's order.", "Our tests had no ²H, and no ¹⁴N in a molecule. Where water or a CH₃, NH₃ or NH₄ group turns, a measured coupling is an average, and can be far smaller.", "The remaining notes are on the crystal's structure and ground state.", "In a crystal of molecules, the gap in r²SCAN+rVV10 was typically 35 to 45% narrower than by G₀W₀ in our tests."], "values": {"sites": {"C1": {"Vzz_1e21_V_per_m2": 2.97, "asymmetry": 0.08}, "C2": {"Vzz_1e21_V_per_m2": 2.67, "asymmetry": 0.23}, "C3": {"Vzz_1e21_V_per_m2": 2.8, "asymmetry": 0.06}, "C4": {"Vzz_1e21_V_per_m2": 2.21, "asymmetry": 0.78}, "C5": {"Vzz_1e21_V_per_m2": 3.28, "asymmetry": 0.08}, "C6": {"Vzz_1e21_V_per_m2": 2.74, "asymmetry": 0.23}, "C7": {"Vzz_1e21_V_per_m2": 3.55, "asymmetry": 0.02}, "C8": {"Vzz_1e21_V_per_m2": -3.54, "asymmetry": 0.64}, "C9": {"Vzz_1e21_V_per_m2": 4.46, "asymmetry": 0.13}, "C10": {"Vzz_1e21_V_per_m2": 2.84, "asymmetry": 0.36}, "C11": {"Vzz_1e21_V_per_m2": 3.59, "asymmetry": 0.05}, "C12": {"Vzz_1e21_V_per_m2": 2.4, "asymmetry": 0.63}, "C13": {"Vzz_1e21_V_per_m2": 2.83, "asymmetry": 0.37}, "C14": {"Vzz_1e21_V_per_m2": 2.03, "asymmetry": 0.3}, "C15": {"Vzz_1e21_V_per_m2": 3.53, "asymmetry": 0.09}, "C16": {"Vzz_1e21_V_per_m2": 4.33, "asymmetry": 0.13}, "C17": {"Vzz_1e21_V_per_m2": 3.65, "asymmetry": 0.63}, "H1": {"Vzz_1e21_V_per_m2": 2.79, "asymmetry": 0.06, "isotope": "2H", "quadrupole_coupling_size_MHz": 0.193, "highest_NQR_line_MHz": 0.147}, "H2": {"Vzz_1e21_V_per_m2": 2.86, "asymmetry": 0.06, "isotope": "2H", "quadrupole_coupling_size_MHz": 0.197, "highest_NQR_line_MHz": 0.151}, "H3": {"Vzz_1e21_V_per_m2": 2.85, "asymmetry": 0.04, "isotope": "2H", "quadrupole_coupling_size_MHz": 0.197, "highest_NQR_line_MHz": 0.15}, "H4": {"Vzz_1e21_V_per_m2": 2.85, "asymmetry": 0.06, "isotope": "2H", "quadrupole_coupling_size_MHz": 0.197, "highest_NQR_line_MHz": 0.151}, "H5": {"Vzz_1e21_V_per_m2": 2.87, "asymmetry": 0.07, "isotope": "2H", "quadrupole_coupling_size_MHz": 0.198, "highest_NQR_line_MHz": 0.153}, "H6": {"Vzz_1e21_V_per_m2": 2.83, "asymmetry": 0.07, "isotope": "2H", "quadrupole_coupling_size_MHz": 0.196, "highest_NQR_line_MHz": 0.15}, "H7": {"Vzz_1e21_V_per_m2": 2.86, "asymmetry": 0.05, "isotope": "2H", "quadrupole_coupling_size_MHz": 0.198, "highest_NQR_line_MHz": 0.151}, "H8": {"Vzz_1e21_V_per_m2": 2.72, "asymmetry": 0.1, "isotope": "2H", "quadrupole_coupling_size_MHz": 0.188, "highest_NQR_line_MHz": 0.146}, "H9": {"Vzz_1e21_V_per_m2": 2.87, "asymmetry": 0.03, "isotope": "2H", "quadrupole_coupling_size_MHz": 0.198, "highest_NQR_line_MHz": 0.15}, "H10": {"Vzz_1e21_V_per_m2": 2.76, "asymmetry": 0.11, "isotope": "2H", "quadrupole_coupling_size_MHz": 0.191, "highest_NQR_line_MHz": 0.148}, "O1": {"Vzz_1e21_V_per_m2": -16.8, "asymmetry": 0.23, "isotope": "17O", "quadrupole_coupling_size_MHz": 10.4, "highest_NQR_line_MHz": 3.09}, "O2": {"Vzz_1e21_V_per_m2": -22.7, "asymmetry": 0.58, "isotope": "17O", "quadrupole_coupling_size_MHz": 14.0, "highest_NQR_line_MHz": 3.98}, "O3": {"Vzz_1e21_V_per_m2": -17.1, "asymmetry": 0.29, "isotope": "17O", "quadrupole_coupling_size_MHz": 10.6, "highest_NQR_line_MHz": 3.13}, "O4": {"Vzz_1e21_V_per_m2": -22.6, "asymmetry": 0.57, "isotope": "17O", "quadrupole_coupling_size_MHz": 14.0, "highest_NQR_line_MHz": 3.97}, "N": {"Vzz_1e21_V_per_m2": -2.22, "asymmetry": 0.1, "isotope": "14N", "quadrupole_coupling_size_MHz": 1.1, "highest_NQR_line_MHz": 0.849}, "Br": {"Vzz_1e21_V_per_m2": 72.7, "asymmetry": 0.1, "Vzz_axis": "towards a neighbouring C", "isotope": "79Br", "quadrupole_coupling_size_MHz": 543, "highest_NQR_line_MHz": 272}}}, "structure": {"cell": {"a": 9.054, "b": 5.403, "c": 14.563, "beta": 93.31}, "sites": [["C", "2a", 0.0142, 0, 0.3313], ["C", "2a", 0.0502, 0.4406, 0.428], ["C", "2a", 0.0846, 0.8864, 0.618], ["C", "2a", 0.1036, 0.6669, 0.6676], ["C", "2a", 0.1358, 0.0306, 0.0156], ["C", "2a", 0.1491, 0.0507, 0.3776], ["C", "2a", 0.1473, 0.9506, 0.1065], ["C", "2a", 0.1656, 0.2729, 0.4245], ["C", "2a", 0.2081, 0.9323, 0.8511], ["C", "2a", 0.2026, 0.8878, 0.9506], ["C", "2a", 0.2233, 0.7328, 0.1314], ["C", "2a", 0.2432, 0.5984, 0.7193], ["C", "2a", 0.2795, 0.671, 0.9754], ["C", "2a", 0.2921, 0.7205, 0.8135], ["C", "2a", 0.2908, 0.5909, 0.066], ["C", "2a", 0.3423, 0.5593, 0.8936], ["C", "2a", 0.3762, 0.7517, 0.7279], ["H", "2a", -0.0008, 0.8279, 0.2938], ["H", "2a", 0.0645, 0.6107, 0.4665], ["H", "2a", 0.0774, 0.1989, 0.9956], ["H", "2a", 0.0984, 0.0592, 0.1594], ["H", "2a", 0.1745, 1.0178, 0.6143], ["H", "2a", 0.2397, 0.9202, 0.3763], ["H", "2a", 0.2321, 0.676, 0.2028], ["H", "2a", 0.2655, 0.4012, 0.7237], ["H", "2a", 0.3519, 0.4248, 0.0855], ["H", "2a", 0.384, 0.9384, 0.7012], ["O", "2a", 0.1535, 0.1044, 0.8074], ["O", "2a", 0.3718, 0.2478, 0.2412], ["O", "2a", 0.419, 0.3758, 0.8906], ["O", "2a", 0.4704, 0.9159, 0.3016], ["N", "2a", 0.4771, 0.1259, 0.2717], ["Br", "2a", 0.3499, 0.3505, 0.4873]], "relaxed_in": "r²SCAN+rVV10", "starting_structure": "a measured one from the Crystallography Open Database"}, "ground_state": {"method": "r²SCAN+rVV10", "program": "dft", "energy_above_hull_meV_per_atom": 397, "magnetic_order": "none"}, "notes_on_the_results": {"notes": ["Among the atoms of Br, Vzz lies along 2 different directions.", "By Löwdin's projections, Br's p orbital along the axis of Vzz holds 1.21 electrons, and the two across it 1.95 each on average. These counts move charge from anions to cations, so they compare only between sites with like neighbours, and to about 0.03 electron. In our tests such counts followed large changes of a gradient, but not always those of about 10%.", "The remaining notes are on the crystal's structure and ground state.", "Its volume ends 5% smaller than in the measured structure from which it began. The calculation leaves out thermal and zero-point expansion."]}, "run_times": {"this_property": ["r²SCAN+rVV10 single point with electric field gradients (66 atoms, 60 k-points): 34 s on 16 vCPUs (AMD EPYC).", "r²SCAN+rVV10 single point (66 atoms, 60 k-points): 58 s on 16 vCPUs (AMD EPYC).", "Together these used 25 vCPU-minutes."]}}